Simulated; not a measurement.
{"formula": "LuFeO3", "space_group": "Pnma", "property": "relaxed structure and ground state", "method": {"name": "AM05", "program": "VASP 6.6.1", "in_general": "The crystal is relaxed with density functional theory in VASP, a plane-wave PAW code, using AM05, a GGA functional, with spin. DFT starts from a learned potential's guess (PET-MAD or PET-OMat) where that lies near the starting structure, and from the starting structure too where the guess goes far. A few collinear magnetic orders are tried wherever a moment survives, and the relaxation keeps the starting symmetry unless such an order lowers it. All this is at 0 K, for perfectly ordered crystals, without zero-point energy, spin–orbit coupling, a Hubbard U or long-range dispersion forces. VASP gives the energies, forces and stresses, and our own optimiser moves the atoms and the cell, with the stress corrected for the finite cutoff."}, "structure": {"cell": {"a": 5.565, "b": 7.501, "c": 5.148}, "sites": [["Lu", "4c", 0.0771, 0.25, 0.4757], ["Fe", "4a", 0, 0, 0], ["O", "4c", 0.4548, 0.25, 0.6229], ["O", "8d", 0.1915, 0.562, 0.6892]], "relaxed_in": "AM05", "starting_structure": "a measured one from the Crystallography Open Database", "before_relaxation": {"space_group": "Pnma", "cell": {"a": 5.547, "b": 7.565, "c": 5.213}, "sites": [["Lu", "4c", 0.0715, 0.25, 0.48], ["Fe", "4a", 0, 0, 0], ["O", "4c", 0.4539, 0.25, 0.6199], ["O", "8d", 0.1929, 0.5621, 0.6893]]}}, "values": {"volume_Å3_per_atom": 10.75, "density_g_per_cm3": 8.62, "band_gap_eV": 0.37, "least_direct_gap_eV": 0.37, "magnetic_order": "antiferromagnetic", "net_spin_moment_μB_per_formula_unit": 0.0, "largest_atomic_spin_moment_μB": 3.44}, "measured": ["Measured at an unlisted temperature: a = 5.547 Å, b = 7.565 Å and c = 5.213 Å (Marezio et al., Acta Crystallographica B 26, 2008, 1970; COD 2107090). The relaxed volume is 1.8% smaller. In the measured cell, the relaxed fractional coordinates put every atom within 0.04 Å of its measured place."], "notes_on_the_results": {"notes": ["Relaxed LuFeO₃: space group Pnma, 20 atoms in the primitive cell, 10.75 Å³ per atom, 8.62 g/cm³", "Neighbours: Lu has 8 O at 2.18 to 2.66 Å [1 more O at 3.16 Å]. Fe has 6 O (2 at 1.98, 2 at 2.00 and 2 at 2.03 Å) [FeO₆ octahedron]. O1 has 2 Fe at 2.00 Å and 2 Lu at 2.18 and 2.23 Å. O2 has 2 Fe at 1.98 and 2.03 Å and 3 Lu (1 at 2.22, 1 at 2.41 and 1 at 2.66 Å). The shortest Lu–Fe distance is 3.01 Å, Lu–Lu 3.63 Å and Fe–Fe 3.75 Å.", "Elemental O couldn't be calculated in AM05, so there is no formation energy.", "Magnetism: antiferromagnetic, with no net moment. Spins are opposed in all of the Fe–Fe pairs at 3.75 Å and in all at 3.79 Å. The spins form alternating (110) layers, 2.2 Å apart. The pairs that O bridges at over 140° are Fe–O–Fe at 3.75 Å (140°) and 3.79 Å (142°), all opposed. The moments within atomic spheres, whose radii are about 0.4 of each atom's shortest bond and so grow with it, are Fe ±3.44 μB.", "This is the lowest state found from 30 collinear starts. On one structure close to the final one, rougher runs with fewer k-points give the states these energies in meV per Fe, by the share of Fe–Fe pairs that are opposed: this order (all at 3.75 Å and all at 3.79 Å), −181; none at 3.75 Å and all at 3.79 Å, −102; half at 3.75 Å and half at 3.79 Å, −48; none at 3.75 Å and half at 3.79 Å, −37; parallel, 0. With each relaxed and with the full k-points, this state lies 102 meV per Fe below parallel spins. The list leaves out further states, from −32 up. In the list, the states at −102, −48, −37 and 0 are metals.", "Band gap (AM05): 0.37 eV, direct, at the zone-boundary point k = (0, 0.5, 0.5). Here k is in the reciprocal axes of the conventional cell."]}, "run_times": {"this_calculation": ["VASP, AM05 single point, 42 runs: from 50 s (20 atoms, 72 k-points, light settings) to 77 min (40 atoms, 36 k-points, spin-polarised, light settings) on 32 vCPUs, summing to 6.2 h.", "The learned potential PET-OMat, finite-difference Hessian to precondition DFT's relaxation, 8 runs: from 10 s (20 atoms) to 17 s (40 atoms) on 4 vCPUs (AMD EPYC), summing to 1.9 min.", "VASP, AM05 relaxation, 8 runs (spin-polarised): from 9.8 min (20 atoms, 54 k-points, 5 steps) to 6.4 h (40 atoms, 48 k-points, 17 steps) on 32 vCPUs, summing to 14 h.", "VASP, AM05 single point with band energies (20 atoms, 96 k-points, bands at 232 k-points, spin-polarised): 26 min on 32 vCPUs (AMD EPYC).", "Together these used 650 vCPU-hours."]}}